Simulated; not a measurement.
{"formula": "Ba2Ti6O13", "space_group": "C2/m", "property": "surface energy and band edges", "of": {"face": "(0 0 1)", "terminations": ["Ba (out of BaTi), with O at 0.69 Å beneath it as cut", "O, with Ti (out of BaTi) at 0.22 Å and O at 1.22 Å beneath it as cut"]}, "method": {"name": "r²SCAN+U (U = 1.4 eV on Ti) on a slab, with HSE06 for the band edges that are marked so", "program": "dft", "known_error": "Magnets with a gap are untested, and on ten faces of other crystals ionisation energies were on average 0.8 eV too low in r²SCAN and 0.4 eV off in HSE06, and up to 1.7 and 1.1 too low. No slab in those tests had a U."}, "notes": ["The slab was started in the crystal's magnetic order, and no other was tried at the face.", "The band edges are the crystal's own, and leave out the face's states in the gap, which either side may hold.", "The moments are sizes, for each element's outermost atoms, however deep those lie. Each is within a sphere whose radius is about 0.4 of its atom's shortest bond, so a change in that bond at the face changes the value by that alone.", "The cut isn't flat, but goes round some atoms.", "The cut breaks 23.3 Ba–O (2.86 to 3.27 Å) and 13.3 Ti–O (2.08 to 2.19 Å) bonds per nm², for the two new faces together.", "The slab's two sides differ, so its energy and stress are their means, and any pair of numbers is in the order of the terminations.", "With a U, the d or f electrons at a face may have several states, and no other was sought.", "The slab is bare and stoichiometric. A learned potential (PET-OMat) chose its cut and starting positions, from which r²SCAN+U relaxed it, with its middle held. A reconstruction may have been missed.", "The remaining notes are on the crystal's structure and ground state.", "A non-collinear magnetic order, of which none was calculated, may be lower.", "r²SCAN+U can choose the wrong magnetic order, or give one to a crystal that really has none.", "A U can give moments to a compound with one d electron that really has none, as it does the metal SrVO₃, and VO₂, whose ions really pair."], "caution": "Some of these results are doubtful; see the notes after them.", "values": {"mean_surface_energy_J_per_m2": 1.13, "ionisation_energy_eV": [2.25, 3.32], "electron_affinity_eV": [1.46, 2.53], "ionisation_energy_hse06_eV": [2.58, 3.49], "electron_affinity_hse06_eV": [1.2, 2.11], "empty_surface_states_below_conduction_bottom_eV": 0.29, "mean_tensile_surface_stress_averaged_over_directions_N_per_m": 1.1, "outer_atoms_move_out_from_slab_middle_A": [{"Ba": {"least": -1.55, "greatest": -0.41}}, {"O": -0.01}], "moment_within_spheres_of_topmost_atoms_μB": [{"Ti": 0.01}, {"Ti": 0.55}], "their_moment_within_spheres_in_the_crystal_μB": [{"Ti": 0.01}, {"Ti": 0.48}]}, "structure": {"cell": {"a": 15.177, "b": 3.954, "c": 9.086, "beta": 98.39}, "sites": [["Ba", "4i", 0.4491, 0, 0.2246], ["Ti", "4i", 0.1206, 0, 0.0991], ["Ti", "4i", 0.1688, 0, 0.4435], ["Ti", "4i", 0.2472, 0, 0.7787], ["O", "2a", 0, 0, 0], ["O", "4i", 0.0709, 0, 0.3011], ["O", "4i", 0.13, 0, 0.6202], ["O", "4i", 0.1697, 0, 0.9201], ["O", "4i", 0.2357, 0, 0.2461], ["O", "4i", 0.2996, 0, 0.57], ["O", "4i", 0.3754, 0, 0.8896]], "relaxed_in": "r²SCAN+U (U = 1.4 eV on Ti)", "starting_structure": "a calculated one from the Materials Project", "slab": {"atoms": 126, "thickness_A": 27.0, "surface_cell": {"a": 7.84, "b": 7.91, "gamma": 104.6}}}, "ground_state": {"method": "r²SCAN+U", "program": "dft", "energy_above_hull_meV_per_atom": 0, "magnetic_order": "antiferromagnetic"}, "notes_on_the_results": {"notes": ["Relaxing moves Ba atoms by up to 1.6 Å, so the values are of a face that has rearranged, and may no longer end as it was cut.", "The surface stress isn't converged with thickness: a thinner slab gives 1.3 N/m."]}, "run_times": {"this_property": ["The learned potential PET-OMat, first guess at the structure, which DFT may not use (42 atoms): 12 s on 4 vCPUs (AMD EPYC).", "The learned potential PET-OMat, screening and relaxations of candidate slabs, 4 runs: from 84 s (at most 96 atoms, 1 face) to 7.5 min (at most 200 atoms, 6 faces) on 16 vCPUs, summing to 15 min.", "r²SCAN+U relaxation in a fixed cell, 4 runs (84 atoms, spin-polarised, cell with vacuum): from 32 min (6 k-points, 13 steps) to 95 min (9 k-points, 9 steps) on 16 vCPUs (AMD EPYC), summing to 4.4 h.", "r²SCAN+U relaxation in a fixed cell, 8 runs (spin-polarised, cell with vacuum): from 15 min (126 atoms, 9 k-points, 5 steps) to 4.2 h (126 atoms, 20 k-points, 8 steps) on 32 vCPUs, summing to 17 h.", "r²SCAN+U single point, 10 runs (spin-polarised): from 1.7 min (42 atoms, 4×4×4 k-mesh) to 22 min (84 atoms, 9 k-points, cell with vacuum) on 16 vCPUs, summing to 90 min.", "r²SCAN+U single point, 16 runs (spin-polarised): from 6.7 min (42 atoms, 392 k-points) to 8.4 h (126 atoms, 49 k-points, cell with vacuum) on 32 vCPUs, summing to 26 h.", "r²SCAN+U single point with band energies, 4 runs (126 atoms, spin-polarised, cell with vacuum): from 15 min (12 k-points, bands at 17 k-points) to 2.2 h (42 k-points, bands at 17 k-points) on 32 vCPUs, summing to 3.5 h.", "r²SCAN+U single point with band energies, 2 runs (42 atoms, bands at 1 k-point, spin-polarised): 54 s (18 k-points) and 2.0 min (45 k-points) on 16 vCPUs.", "HSE06 single point with band energies (42 atoms, 18 k-points, bands at 6 k-points, spin-polarised): 21 min on 32 vCPUs (AMD EPYC).", "HSE06 single point, 3 runs (84 atoms, spin-polarised, cell with vacuum): from 3.0 h (6 k-points) to 3.5 h (9 k-points) on 32 vCPUs, summing to 9.4 h.", "r²SCAN+U relaxation in a fixed cell, with its SCF unconverged (84 atoms, 9 k-points, spin-polarised, cell with vacuum): 19 min on 16 vCPUs (AMD EPYC).", "HSE06 single point, with its SCF unconverged, 2 runs (84 atoms, 9 k-points, spin-polarised, cell with vacuum): 20 to 74 min each on 32 vCPUs (AMD EPYC).", "r²SCAN+U single point, with its SCF unconverged, 4 runs (126 atoms, spin-polarised, cell with vacuum): from 60 min to 4.5 h (both of those: 16 k-points) on 32 vCPUs, summing to 13 h.", "r²SCAN+U single point, out of memory, 2 runs (126 atoms, spin-polarised, cell with vacuum): 21 s (42 k-points) and 21 s (49 k-points) on 32 vCPUs (AMD EPYC).", "HSE06 single point, unfinished (84 atoms, 9 k-points, spin-polarised, cell with vacuum): 20 h on 32 vCPUs (AMD EPYC).", "Together these used 3011 vCPU-hours.", "These runs were for 5 cuts of its faces together."]}}